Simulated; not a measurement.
{"formula": "In2TiO5", "space_group": "Cmcm", "property": "elastic stiffness", "method": {"name": "r²SCAN, from the stresses under strains of about 1% with the atoms relaxed, at 0 K", "program": "dft", "known_error": "In our tests of r²SCAN on semiconductors and insulators without moments, the bulk modulus was typically 6% from the measured one (167 crystals), and the shear modulus 4%, mostly too high (57)."}, "notes": ["The constants are the independent ones, in Voigt's notation, with x along a and y in the plane of a and b.", "The first three moduli are a polycrystal's, as Hill's means of Reuss's and Voigt's bounds, and they give the sound speeds and the Debye temperature. The hydrostatic bulk modulus is a single crystal's, in the limit of zero pressure. The minimum conductivity is Cahill's estimate of what vibrations alone would carry in the same solid fully disordered, at high temperature, and isn't the crystal's.", "An elastically stable crystal can still have unstable vibrations.", "The remaining notes are on the crystal's structure and ground state.", "In a wide-gap oxide of Ti, V, Nb, Ta, Mo or W, the gap in r²SCAN is typically 0 to 15% below the measured edge of absorption, by our tests."], "caution": "The crystal's structure or ground state is in some doubt; see the notes after the results.", "structure": {"cell": {"a": 3.903, "b": 10.607, "c": 10.314}, "sites": [["In", "8f", 0, 0.1411, 0.0684], ["Ti", "4c", 0, 0.829, 0.25], ["O", "4c", 0, 0.2719, 0.25], ["O", "8f", 0, 0.05, 0.6221], ["O", "8f", 0, 0.2974, 0.5892]], "relaxed_in": "r²SCAN", "starting_structure": "a calculated one from the Open Quantum Materials Database"}, "values": {"bulk_modulus_GPa": 170, "shear_modulus_GPa": 54.9, "young_modulus_GPa": 149, "poisson_ratio": 0.35, "elastically_stable": true, "elastic_constants_GPa": {"C11": 254, "C12": 155, "C13": 122, "C22": 278, "C23": 97.9, "C33": 254, "C44": 60.7, "C55": 72.9, "C66": 26.4}, "density_g_per_cm3": 5.56, "hydrostatic_bulk_modulus_GPa": 169, "bulk_modulus_bounds_GPa": [169, 171], "shear_modulus_bounds_GPa": [50.4, 59.4], "universal_anisotropy_index": 0.9, "bulk_over_shear_modulus": 3.1, "young_moduli_along_x_y_z_GPa": [147, 180, 193], "linear_compressibilities_along_x_y_z_per_TPa": [1.65, 1.81, 2.44], "longitudinal_sound_speed_km_per_s": 6.61, "transverse_sound_speed_km_per_s": 3.14, "mean_sound_speed_km_per_s": 3.53, "debye_temperature_K": 444, "minimum_lattice_thermal_conductivity_W_per_m_K": 1.3}, "measured": ["Measured on In2TiO5 (Pnma): density 6.25 g/cm³ (measured density).", "Measured on In2TiO5 (Pnma): density 6280 kg/m³."], "ground_state": {"method": "r²SCAN", "program": "dft", "energy_above_hull_meV_per_atom": 66, "magnetic_order": "none"}, "notes_on_the_results": {"notes": ["The remaining notes are on the crystal's structure and ground state.", "Another structure of this formula, one from the Materials Project in space group Pnma, lies 65 meV per atom below the crystal."]}, "run_times": {"this_property": ["r²SCAN relaxation in a fixed cell for the elastic constants, 7 runs (16 atoms, 80 k-points): from 9 s (2 steps) to 15 s (5 steps) on 16 vCPUs (AMD EPYC), summing to 93 s."]}}